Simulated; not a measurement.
{"formula": "TiSnO3", "space_group": "I4/m", "property": "Bader charges", "method": {"name": "r²SCAN+rVV10, with Bader's analysis of the density", "program": "our DFT code", "known_error": "In our tests on over 100 crystals, our DFT code's and VASP's mean charges of an element differed by 0.01 e in the median, and by about 0.3 e at most, in perchlorates, where our DFT code's match a calculation with all the electrons."}, "notes": ["Sites are numbered by element in the order of the structure's list, and are given only where an element's atoms differ by 0.05 e or more.", "A Bader charge is not an oxidation state: in a salt it's usually smaller, and in an alloy it also counts how the atoms share the space.", "Our own script averages the atoms' charges, and gives any maximum of the density on a bond between two like atoms of a non-metal or metalloid to those atoms.", "The values leave out spin–orbit coupling.", "The remaining notes are on the crystal's structure and ground state.", "The gap in r²SCAN+rVV10 is typically 20 to 30% too narrow, by our tests."], "structure": {"cell": {"a": 12.272, "c": 3.739}, "sites": [["Ti", "8h", 0.0366, 0.3563, 0], ["Sn", "8h", 0.3261, 0.3611, 0], ["O", "8h", 0.0541, 0.7581, 0], ["O", "8h", 0.1055, 0.5233, 0], ["O", "8h", 0.1697, 0.2898, 0]], "relaxed_in": "r²SCAN+rVV10", "starting_structure": "a guess, made by putting other elements into another crystal's structure, and relaxing or resizing it with learned potentials"}, "values": {"mean_charges_e": {"Ti": 2.29, "Sn": 1.45, "O": -1.25}, "charges_of_unlike_sites_e": {"O1": -1.22, "O2": -1.29, "O3": -1.23}, "mean_basin_volumes_Å3": {"Ti": 7.0, "Sn": 23.5, "O": 13.1}}, "ground_state": {"method": "r²SCAN+rVV10", "program": "our DFT code", "energy_above_hull_meV_per_atom": 55, "magnetic_order": "none"}, "notes_on_the_results": {"notes": ["The remaining notes are on the crystal's structure and ground state.", "Another structure of this formula, one from the Materials Project in space group R-3, lies 28 meV per atom below the crystal."]}, "run_times": {"this_property": ["Our DFT code, r²SCAN+rVV10 single point with Bader charges (20 atoms, 135 k-points): 14 s on 16 vCPUs (AMD EPYC)."]}}